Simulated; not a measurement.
{"formula": "Zr3CoSi3", "space_group": "C2/m", "property": "magnetic ground state among collinear orders", "method": {"name": "r²SCAN", "program": "dft", "known_error": "On metals of V to Ni other than oxides and halides in our tests, it told rightly whether a magnet has a net moment or is an antiferromagnet in 82 of 96, made strong magnets' net moments 14% too large on average, and gave moments to 13 of 22 that have no magnetic order. Its competing phases and elements may have used any of our builds. Put on one zero, their energies agreed within 0.13 meV per atom in nine of ten, but about one magnetic run in fifty ended in another state."}, "notes": ["The moments are spins alone, and a site's is that within a sphere whose radius is about 0.4 of its atom's shortest bond.", "Plain r²SCAN's moments in the antiferromagnetic metals that we tested were about right where the measured ones are large, but 1 to 2 μB too high where those are about 2 μB or less. Plain r²SCAN also gives moments, small or large, to many metals that have no magnetic order."], "caution": "Some of these results are doubtful; see the notes after them.", "values": {"magnetic_order": "antiferromagnetic", "kind_of_order_is_decided_in_this_method": true, "net_moment_μB_per_formula_unit": 0.0, "site_moments_μB": {"Co": [0.92, -0.92]}, "list_of_orders": [{"order": "the ground state's order (spins opposed in none of the Co–Co pairs at 2.93 Å, all at 4.85 Å and none at 9.99 Å)", "energy_meV_per_magnetic_atom": -11.1}, {"order": "spins opposed in none of the Co–Co pairs at 2.93 Å, all at 4.85 Å and all at 9.99 Å", "energy_meV_per_magnetic_atom": -4.1}, {"order": "parallel spins", "energy_meV_per_magnetic_atom": 0}, {"order": "spins opposed in none of the Co–Co pairs at 2.93 Å, none at 4.85 Å and all at 9.99 Å", "energy_meV_per_magnetic_atom": 8.0}, {"order": "spins opposed in all of the Co–Co pairs at 2.93 Å, none at 4.85 Å and none at 9.99 Å (0.6 μB on Co)", "energy_meV_per_magnetic_atom": 41}]}, "structure": {"cell": {"a": 9.902, "b": 3.865, "c": 12.876, "beta": 110.57}, "sites": [["Zr", "4i", 0.0231, 0, 0.3794], ["Zr", "4i", 0.1051, 0, 0.9195], ["Zr", "4i", 0.2464, 0, 0.2263], ["Co", "4i", 0.2596, 0, 0.589], ["Si", "4i", 0.365, 0, 0.4526], ["Si", "4i", 0.3858, 0, 0.9246], ["Si", "4i", 0.4587, 0, 0.7616]], "relaxed_in": "r²SCAN", "starting_structure": "a calculated one from the Alexandria database"}, "ground_state": {"method": "r²SCAN", "program": "dft", "energy_above_hull_meV_per_atom": 0}, "notes_on_the_results": {"notes": ["By their coarse meshes of k-points, the list's energies can be several meV off.", "Spins are parallel out to 3.86 Å, and opposed in all of the Co–Co pairs at 4.84 Å and in all at 5.31 Å.", "This is the lowest state found from 13 collinear starts. The list's distances and energies, per Co, are from rougher runs with fewer k-points, on the structure relaxed from parallel spins. With the two compared states relaxed and with the full k-points, this state lies 12.5 meV per Co below parallel spins. The list leaves out further states, from +19.8 up."]}}